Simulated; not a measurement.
{"formula": "BaAuGa", "space_group": "P-6m2", "property": "plasma frequency and Fermi velocity", "method": {"name": "r²SCAN", "program": "The DFT code and BoltzTraP2 26.3.1", "known_error": "In our tests on 28 metals, its plasma frequencies missed the measured ones by 13% in the median and were mostly too high, most of all in the magnets Fe and FeSn, at 1.7 and 2.6 times the measured."}, "notes": ["BoltzTraP2 interpolated the bands from 530 irreducible k-points. The sums over the Fermi surface are at 300 K, without spin–orbit coupling, averaged over magnetic domains. The plasma frequency is Drude's, unscreened. All electrons are taken to have one mean free path λ, which isn't calculated. Correlations that make electrons heavier are left out.", "These are the figures of the magnetic order that is given, and can change much with that order."], "caution": "The crystal's structure or ground state is in some doubt; see the notes after the results.", "values": {"plasma_frequency_eV": 4.0, "rms_fermi_velocity_1e5_m_per_s": 6.38, "resistivity_times_mean_free_path_1e-16_ohm_m2": 22.9, "lowest_plasma_frequency_eV": 2.03, "highest_plasma_frequency_eV": 4.68, "resistivity_times_mean_free_path_along_best_axis_1e-16_ohm_m2": 17.6, "resistivity_times_mean_free_path_along_worst_axis_1e-16_ohm_m2": 56.2}, "structure": {"cell": {"a": 4.609, "c": 4.616}, "sites": [["Ba", "1a", 0, 0, 0], ["Au", "1d", "1/3", "2/3", 0.5], ["Ga", "1f", "2/3", "1/3", 0.5]], "relaxed_in": "r²SCAN", "starting_structure": "a calculated one from the Alexandria database"}, "ground_state": {"method": "r²SCAN", "program": "dft", "energy_above_hull_meV_per_atom": 63, "magnetic_order": "antiferromagnetic"}, "notes_on_the_results": {"notes": ["The plasma frequency is 4.68 eV in the ab plane and 2.03 along c, with a root mean square of 4.00. On their own k-mesh, these sums have 0.43 states per eV and atom at the Fermi level.", "The resistivity times λ is 17.6 × 10⁻¹⁶ Ω m² in the ab plane and 56.2 along c, with a harmonic mean of 22.9.", "The remaining notes are on the crystal's structure and ground state.", "The crystal lies 63 meV per atom above another structure of this formula, one from OQMD in space group P2_13.", "Only some starts reach its moments, and DFT often gives such a metal moments that the real one lacks, so this one's may not be real.", "In its magnetic order, a distortion strains the crystal by up to 0.2%, which is averaged out in the structure that is given."]}, "run_times": {"this_property": ["r²SCAN single point with band energies, 5 runs (6 atoms, 2,048 k-points, spin-polarised): from 35 s (bands at 89 k-points) to 71 s (bands at 530 k-points) on 16 vCPUs, summing to 3.7 min.", "BoltzTraP2, band interpolation and Boltzmann transport, 3 runs (6 atoms, 8 bands): from 8 s (89 irreducible k-points) to 12 s (530 irreducible k-points) on 4 vCPUs (AMD EPYC), summing to 29 s.", "Together these used 61 vCPU-minutes."]}}